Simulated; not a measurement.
{"formula": "HfCo4Al8", "space_group": "I4/mmm", "property": "orbital make-up of the electronic states", "method": {"name": "r²SCAN, with Löwdin's projections of the states", "program": "our DFT code", "known_error": "In our tests on 61 crystals, our DFT code and VASP agreed within 0.05 eV on a centre and 1 point on a share nine times in ten, but another choice of orbitals often changes a share by 10 to 60% of itself, and typically moves a centre by 0.1 eV, or by 0.3 for an early metal's d and 0.7 for a metal's p."}, "notes": ["Our DFT code projects the states on free atoms' orbitals, made orthogonal by Löwdin's method, and our own script averages over energy, so counts and shares are approximate.", "A shell's centre is the mean energy of the middle 80% of its filled states, over all its element's atoms, and its marks are the means around their 10% and 90% points. Its count includes its share of the bonds, so a formally empty shell has one too.", "Energies are from the Fermi level, and states are counted down to −12 eV, or −17 for Hf 5d and Al 3p. A shell may have gaps between its marks, so its centre is a mean and needn't be a level. Weight in a distant band can pull a mark far out, and the centre too.", "Densities of states are of both spins, and are converged to about 5%, except beside narrow peaks and in dips. Those at the Fermi level are averaged over about 0.1 eV, so beside a steep edge they take in its tail.", "The rest of the states lies in shells that aren't named, such as most elements' outer s, or in no orbital, as between the atoms. Most metals' empty p shells aren't projected on, so their neighbours' counts and shares take in part of that weight.", "These states are calculated without spin–orbit coupling, which would split Hf 5d.", "The remaining notes are on the crystal's structure and ground state.", "r²SCAN puts the magnetic metals Cr, Fe and Co too low in energy beside many of their compounds, so one that has been made can seem unstable, most of all where that element is among its competing phases."], "structure": {"cell": {"a": 8.356, "c": 5.006}, "sites": [["Hf", "2a", 0, 0, 0], ["Co", "8f", 0.25, 0.25, 0.25], ["Al", "8i", 0.3365, 0, 0], ["Al", "8j", 0.2803, 0.5, 0]], "relaxed_in": "r²SCAN", "starting_structure": "a calculated one from the Alexandria database"}, "values": {"filled_shells": {"Hf 5d": {"electrons_per_atom": 3.2, "centre_eV": -2.54, "lower_mark_eV": -6.0, "upper_mark_eV": -0.5}, "Co 3d": {"electrons_per_atom": 8.1, "centre_eV": -1.69, "lower_mark_eV": -3.5, "upper_mark_eV": -0.4}, "Al 3p": {"electrons_per_atom": 2.3, "centre_eV": -4.1, "lower_mark_eV": -8.3, "upper_mark_eV": -1.2}}, "states_at_the_fermi_level_per_eV_per_atom": 0.49, "mean_states_per_eV_per_atom_in_ranges_from_the_fermi_level": {"−1.5 to 0 eV": 0.88, "−0.3 to 0 eV": 0.71, "0 to 0.3 eV": 0.39, "0 to 1.5 eV": 0.38}, "shares_at_the_fermi_level_percent": {"Co 3d": 57, "Al 3p": 27, "Hf 5d": 9, "the rest": 7}, "states_at_the_fermi_level_per_eV_per_atom_of_its_element": {"Hf 5d": 0.6, "Co 3d": 0.9, "Al 3p": 0.21}}, "ground_state": {"method": "r²SCAN", "program": "our DFT code", "energy_above_hull_meV_per_atom": 42, "magnetic_order": "none"}, "notes_on_the_results": {"notes": ["Within 1.5 eV of the Fermi level the density of states, per eV and atom and averaged over about 0.1 eV, is highest (1.51) at −0.45 eV. It stays above half of that from −0.62 to −0.18 eV. Within 1.5 eV of the Fermi level it is lowest (0.32) at +1.00 eV."]}, "run_times": {"this_property": ["Our DFT code, r²SCAN single point with density of states (13 atoms, 8×8×8 k-mesh, 15×15×15 k-mesh for the density of states): 36 s on 16 vCPUs (Intel Xeon)."]}}